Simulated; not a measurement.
{"film": "amorphous MgAl₂O₄", "guest": "Ru", "charge": "+1", "method": "Plane-wave PAW DFT in our DFT code, at Γ, in fixed periodic cells with one added atom of the guest. Many starts were proposed by a learned potential, and r²SCAN found every structure here, with a cutoff of 330 eV, coarse grids and a held total spin. Energies are single points at those structures, with a free spin and the program's search for lower electronic states, in r²SCAN, r²SCAN+rVV10 and PBEsol at 570 eV, and in HSE06 and DD-PBE0 at 510 eV. (The cutoffs are smooth, and the program's warnings quote their upper ends, 10% higher.) Another method may prefer another site, spin or path than r²SCAN's. DD-PBE0 is PBE0 with 1/ε∞ of exact exchange, here 0.36. A full shell with a wide gap was tested for a magnetic state only in r²SCAN. There is no spin–orbit coupling, and no thermal or zero-point term. A cell's highest filled and lowest empty Kohn–Sham levels are given where they lie at the guest, shifted for its images, which can put them outside the gap.", "cells": "The film is modelled by 6 periodic cells, with no surface, which were chosen from 8 for a low energy and a wide gap. First the learned potential PET-MAD-S 1.6 quenched them from the melt at a median rate of about 60 K/ps, with springs to keep hot anions from pairing. r²SCAN, in an earlier build of our DFT code, then aged each by keeping whichever of over 100 local disturbances lowered it, and r²SCAN+rVV10 relaxed it to zero stress. This record uses 2 of them.", "check_against_measurements": "This film and charge haven't been checked. In the method's main check, which it missed, singly charged ions' barriers in SiO₂ and As₂Se₃ were about a quarter too low. Six looser comparisons were from 56% too low to 31% too high, and four disputed or doubtful measurements were missed by factors of 2 to 9.", "known_errors": "Cells' barriers scatter by a median 21% of their mean. A missed chain leaves a barrier too high, and a missed site too low. Searched twice as hard from another seed, 11 barriers under 2.8 eV moved by a mean of 7% (37% at worst). Higher ones are usually too high: 11 moved by a mean of 12% (39% at worst), mostly downwards. The RPA, at r²SCAN's structures, differed from 113 full shells' barriers by a mean of 4%, and VASP's r²SCAN from 14 barriers by 1%. In cells four times as large, 9 barriers at charge +1 moved by a mean of 1.4%, and 3 other saddles weren't found again. Real films have rarer and deeper traps, and other defects, than a few small cells do.", "film_alone": {"atoms_in_a_cell": {"Al": 30, "Mg": 15, "O": 60}, "density_g_per_cm3": 3.11, "r²SCAN_permittivity_at_Γ_as_a_median_of_three_cells": {"static": 8.49, "optical": 2.79}, "gap_at_Γ_eV": {"r²SCAN": 4.29, "r²SCAN+rVV10": 4.22, "PBEsol": 3.54, "HSE06": 5.33, "DD-PBE0": 7.17}}, "definitions": "A cell's barrier is the highest top on the lowest chain of hops found that takes the guest from its lowest site to a site at least 10 Å away, and counts from the lowest site. The search, in r²SCAN, pulled the guest from the low sites in many directions, ran elastic bands between some of them, converged the saddles that mattered, and relaxed to both sides of each. The other methods were run only at the first site and r²SCAN's one or two highest tops, so they can miss their own highest. It's that atom's own barrier, with no field and no other defect. The charge is the whole cell's, and the barrier has no correction for its images. The film's strain energy is that of its atoms as they stand, with the guest taken away, over the untouched film. Its lasting change compares the last site with the first, each emptied and relaxed. Two of the film's atoms count as bonded up to 0.33 Å over their covalent radii's sum, unless both are Si, Ge, B or P and they share two or more N, O or C neighbours. A bond is listed as broken or made only if their distance also changes by over 0.5 Å, and a metal's contacts with metals, Si or Ge aren't listed.", "this_charge's_mean_energy_over_the_stablest_at_mid-gap_eV": {"r²SCAN": 0.0, "HSE06": 0.22}, "mean_barrier_eV": {"r²SCAN": 2.21, "r²SCAN+rVV10": 2.21, "PBEsol": 1.77, "HSE06": 2.21, "DD-PBE0": 2.3}, "methods_spread_percent_of_r²SCAN's": 24, "methods_agree_on_the_cells'_order": true, "rates": {"about": "log₁₀ of the rate a second of such a move, from each method's mean barrier, with an assumed prefactor of 10¹³ a second, no field, and the film and the charge unchanged. An error of 0.2 eV is 1.5 powers of ten at 400 °C.", "100 °C": {"r²SCAN": -16.8, "r²SCAN+rVV10": -16.8, "PBEsol": -10.9, "HSE06": -16.8, "DD-PBE0": -18.1, "r²SCAN's_slowest_and_fastest_cells": [-19.7, -14.0]}, "400 °C": {"r²SCAN": -3.5, "r²SCAN+rVV10": -3.5, "PBEsol": -0.3, "HSE06": -3.5, "DD-PBE0": -4.2, "r²SCAN's_slowest_and_fastest_cells": [-5.1, -2.0]}}, "by_cell": {"cell 1": {"search": "9 paths that a learned potential proposed, 314 pulls and 13 bands met 128 sites and 38 converged saddles, in 11,954 force calls, of which the last 3,747 gained little or nothing.", "barrier_eV": {"r²SCAN": 2.42, "r²SCAN+rVV10": 2.42, "PBEsol": 2.32, "HSE06": 2.45, "DD-PBE0": 2.55}, "r²SCAN": {"lowest_site": {"film's_bonds_changed": "none", "neighbours_Å": "O 2.18, O 2.19, O 2.31, O 2.42, Al 2.51", "guest's_Bader_charge_e": 0.52, "cell's_moment_μB": 3.0, "guest's_Hirshfeld_moment_μB": 2.49, "highest_filled_level": {"over_the_film's_valence_edge_eV": 1.66, "share_on_the_guest": 0.75}, "lowest_empty_level": {"over_the_film's_valence_edge_eV": 3.22, "share_on_the_guest": 0.75}, "film's_strain_energy_eV": 0.7, "atoms_within_3.6_Å_of_the_guest_xyz": "O 0.45 2.13 0.19; O -0.95 -1.04 1.68; O -1.92 -0.87 -0.93; O 1.32 -0.81 -1.86; Al 2.35 -0.82 -0.30; Al -0.96 2.25 -1.00; O 2.20 -0.71 1.53; Al -2.19 -2.00 0.78; O 2.84 0.91 -0.76; Al -1.45 -0.52 -2.70; O -2.45 1.92 0.12; Al -3.08 0.36 -0.40; O 1.63 -2.65 -0.31; O -1.67 1.27 -2.33; Mg 0.83 -1.84 2.42; Al 2.21 2.34 -0.03; Al -1.25 0.02 3.08; Mg 1.97 1.03 -2.57; Al 0.83 -2.59 -2.11; Mg -0.16 3.00 1.84; O 0.50 2.53 -2.49"}, "highest_top": {"distance_from_the_lowest_site_Å": 3.3, "film's_bonds_changed_since_then": {"broken": {"Al–O": 1}, "made": {"Al–O": 2, "Mg–O": 1}}, "neighbours_Å": "O 2.04, O 2.25, Al 2.36, O 2.38, O 2.41, Mg 2.75", "guest's_Bader_charge_e": 0.46, "cell's_moment_μB": 3.0, "guest's_Hirshfeld_moment_μB": 2.44, "highest_filled_level": {"over_the_film's_valence_edge_eV": 1.6, "share_on_the_guest": 0.71}, "lowest_empty_level": {"over_the_film's_valence_edge_eV": 2.77, "share_on_the_guest": 0.78}, "film's_strain_energy_eV": 2.49, "atoms_within_3.6_Å_of_the_guest_xyz": "O -1.52 1.27 -0.49; O 1.13 -1.63 1.08; Al 1.31 0.06 1.95; O 2.30 0.46 0.39; O -0.87 -1.57 -1.60; Al -2.17 -0.30 -1.31; Mg -0.04 2.35 -1.38; Mg 0.85 -2.49 -0.79; O 0.63 1.83 2.14; O 2.20 -1.40 -1.70; O -2.99 -1.10 0.16; O -0.05 -0.42 3.19; O 0.63 1.36 -2.94; Al 3.19 -0.89 -0.34; Al 2.66 2.12 -0.03; O 1.25 3.20 -0.03; Mg 0.09 -2.59 2.42; Mg -2.46 2.43 0.92"}, "hops": [{"top_eV": 1.28, "top_is": "the highest point of a pull or a band, as no saddle converged", "neighbours_at_the_top_Å": "O 2.21, O 2.22, O 2.31, Al 2.49, O 2.49, Al 2.60, O 2.65", "next_site_eV": 0.79, "neighbours_there_Å": "O 2.21, O 2.22, O 2.30, O 2.37, Al 2.51, Al 2.57, O 2.66", "guest_moves_Å": 0.0, "film's_largest_move_Å": 1.2, "lesser_sites_passed": 1}, {"top_eV": 2.42, "neighbours_at_the_top_Å": "O 2.04, O 2.25, Al 2.36, O 2.38, O 2.41, Mg 2.75", "next_site_eV": 0.74, "neighbours_there_Å": "O 2.13, O 2.18, O 2.38, O 2.42, O 2.70, Mg 3.01", "guest_moves_Å": 5.1, "film's_largest_move_Å": 0.8}, {"top_eV": 1.81, "neighbours_at_the_top_Å": "O 2.10, O 2.11, O 2.14, Al 2.54, Mg 2.67, O 2.69", "next_site_eV": 1.47, "neighbours_there_Å": "O 2.14, O 2.23, O 2.38, O 2.42, O 2.56, O 2.63, Mg 2.67, Al 2.70", "guest_moves_Å": 1.1, "film's_largest_move_Å": 1.3, "lesser_sites_passed": 2}, {"top_eV": 1.96, "neighbours_at_the_top_Å": "O 1.97, O 2.22, O 2.30, Mg 2.65, Mg 2.68", "next_site_eV": 1.54, "neighbours_there_Å": "O 1.98, O 2.26, O 2.36, O 2.40, Mg 2.48, O 2.54, Al 2.71, Mg 2.73", "guest_moves_Å": 1.9, "film's_largest_move_Å": 1.4}, {"top_eV": 2.39, "neighbours_at_the_top_Å": "O 2.16, O 2.32, O 2.34, Al 2.39, O 2.40, Mg 2.48, O 2.53, O 2.54, Al 2.58", "next_site_eV": 1.21, "neighbours_there_Å": "O 2.14, O 2.14, O 2.31, O 2.41, O 2.47, Al 2.49, Al 2.67, Al 2.75", "guest_moves_Å": 3.8, "film's_largest_move_Å": 1.0, "lesser_sites_passed": 1}], "film's_bonds_changed_at_the_end": {"broken": {"Al–O": 1, "Mg–O": 1}, "made": {"Al–O": 1, "Mg–O": 1}}, "lasting_change_in_the_film_eV": 0.05}}, "cell 2": {"search": "216 pulls and 12 bands met 52 sites and 13 converged saddles, in 5,205 force calls, of which the last 4,018 gained little or nothing.", "barrier_eV": {"r²SCAN": 2.0, "r²SCAN+rVV10": 2.01, "PBEsol": 1.22, "HSE06": 1.97, "DD-PBE0": 2.05}, "r²SCAN": {"lowest_site": {"film's_bonds_changed": "none", "neighbours_Å": "O 2.24, O 2.33, O 2.38, O 2.55", "guest's_Bader_charge_e": 0.66, "cell's_moment_μB": 3.0, "guest's_Hirshfeld_moment_μB": 2.62, "highest_filled_level": {"over_the_film's_valence_edge_eV": 2.04, "share_on_the_guest": 0.84}, "lowest_empty_level": {"over_the_film's_valence_edge_eV": 3.34, "share_on_the_guest": 0.84}, "film's_strain_energy_eV": 0.57, "atoms_within_3.6_Å_of_the_guest_xyz": "O 0.26 0.47 2.17; O -0.66 -0.07 -2.24; O 1.86 1.49 -0.02; O -2.45 0.70 -0.11; Al -2.11 0.86 -1.82; Mg -2.81 -1.25 0.16; Mg 2.23 0.98 1.92; Al -0.95 -0.63 2.94; O 1.95 0.08 -2.59; O -2.03 -1.66 1.93; Al -0.84 -1.83 -2.59; O 0.48 -2.69 -1.83; Al 2.74 1.18 -1.57; Al 1.26 3.17 0.00; O -2.22 -2.20 -1.44; Al -0.29 2.29 2.56; O -0.10 3.35 1.12; O -2.01 1.76 2.35; O 1.14 -3.22 1.05"}, "highest_top": {"distance_from_the_lowest_site_Å": 3.9, "film's_bonds_changed_since_then": {"broken": {"Mg–O": 2}, "made": {"Mg–O": 2}}, "neighbours_Å": "O 1.93, O 2.08, O 2.16, Mg 2.49", "guest's_Bader_charge_e": 0.48, "cell's_moment_μB": 3.0, "guest's_Hirshfeld_moment_μB": 2.37, "highest_filled_level": {"over_the_film's_valence_edge_eV": 1.92, "share_on_the_guest": 0.6}, "lowest_empty_level": {"over_the_film's_valence_edge_eV": 3.04, "share_on_the_guest": 0.69}, "film's_strain_energy_eV": 3.14, "atoms_within_3.6_Å_of_the_guest_xyz": "O 0.32 -0.74 1.75; O -1.00 1.73 -0.58; O 0.39 -0.66 -2.02; Mg -1.54 -1.38 -1.39; Al 1.40 0.68 2.06; Al -0.25 2.71 0.63; O 1.35 2.23 1.30; Al 1.55 0.53 -2.58; O 2.46 -1.86 -0.63; Al 1.10 -2.39 -1.79; O -2.82 -1.62 0.05; Al -2.42 1.69 -1.62; O -0.69 -3.21 1.03; O -2.64 -0.05 -2.26; O 1.73 2.21 -2.07; O -0.63 -2.94 -1.84; Al -0.32 -0.99 3.41; Al -2.20 -2.41 1.52"}, "hops": [{"top_eV": 2.0, "neighbours_at_the_top_Å": "O 1.93, O 2.08, O 2.16, Mg 2.49", "next_site_eV": 0.51, "neighbours_there_Å": "O 1.98, O 2.00, O 2.21, Al 2.50, O 2.52", "guest_moves_Å": 5.7, "film's_largest_move_Å": 0.7, "lesser_sites_passed": 2}, {"top_eV": 1.79, "neighbours_at_the_top_Å": "O 2.11, O 2.19, O 2.21, Al 2.42, Al 2.57, O 2.64, Mg 2.65", "next_site_eV": 0.63, "neighbours_there_Å": "O 2.09, O 2.23, O 2.30, O 2.44, Al 2.60, Mg 2.66", "guest_moves_Å": 3.3, "film's_largest_move_Å": 0.6, "lesser_sites_passed": 1}, {"top_eV": 1.49, "neighbours_at_the_top_Å": "O 2.09, O 2.21, O 2.46, Al 2.58, O 2.66, O 2.70, Mg 2.76", "next_site_eV": 0.08, "neighbours_there_Å": "O 2.40, O 2.49, O 2.52, Mg 3.31", "guest_moves_Å": 4.6, "film's_largest_move_Å": 0.6}], "film's_bonds_changed_at_the_end": "none", "lasting_change_in_the_film_eV": 0.0}}}, "doubts": ["Some of these results are doubtful; see the notes after them."], "notes_on_the_results": {"doubts": ["In cell 1 the guest leaves the film damaged, so a lower way probably exists, which may be a collective one.", "At the highest top in cell 2, the state in PBEsol has a moment of about 1 μB, but the structure was found with 3."]}, "run_times": ["further relaxations at one charge, in r²SCAN at the searches' cutoff, in our DFT code, 2 runs (106 atoms): 186 to 195 s each on one H100.", "a stretch of the search for hops, in r²SCAN at the searches' cutoff, in our DFT code, 3 runs (106 atoms): 761 to 1,768 s each on one H100.", "searches for saddles and their ends with a learned potential, and not DFT, 2 runs (106 atoms): 649 to 723 s each on one shared H100.", "saddles from proposed paths, in r²SCAN at the searches' cutoff, in our DFT code (106 atoms): 384 s on one H100.", "single points in r²SCAN, with the search for lower states, in our DFT code, 6 runs (105 to 106 atoms): 136 to 2,232 s each on 8 vCPUs (AMD EPYC 9755, Intel Xeon).", "single points in r²SCAN, then r²SCAN+rVV10, then PBEsol, with the search for lower states, in our DFT code, 5 runs (106 atoms): 197 to 441 s each on 8 vCPUs (AMD EPYC 9755, Intel Xeon).", "single points in HSE06, then DD-PBE0, with the search for lower states, in our DFT code, 5 runs (106 atoms): 34 to 46 s each on one H100.", "relaxations of the film with the guest taken out, in r²SCAN at the searches' cutoff, in our DFT code, 2 runs (105 atoms): 153 to 200 s each on 4 vCPUs (AMD EPYC 9755, Intel Xeon).", "bands that could complete a lower chain, in r²SCAN at the searches' cutoff, in our DFT code (106 atoms): 130 s on one H100."]}